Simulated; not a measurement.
{"formula": "Sr2MgCu2", "space_group": "Immm", "property": "relaxed structure and formation energy", "method": {"name": "r²SCAN", "program": "dft", "known_error": "On alloys and other crystals with few anions or none in our tests, it missed measured formation enthalpies by 0.05 eV per atom and volumes by 1.5% on average. Its competing phases and elements may have used any of our builds. Put on one zero, their energies agreed within 0.13 meV per atom in nine of ten, but about one magnetic run in fifty ended in another state."}, "notes": ["A learned potential took the relaxation's first steps, and DFT finished it. No distortion of lower symmetry was looked for, except any that an order of spins or orbitals brings, so the crystal may be unstable against one.", "The hull is built from a list of measured and predicted phases of these elements, in the same method. Most of those were relaxed by a learned potential and then loosely by DFT, which in a few left the potential's cell as it was.", "In our tests the cohesive energies of 22 transition metals missed by 0.4 eV per atom on average, and a compound carries its elements' errors in proportion.", "The states at the Fermi level are averaged over about 0.1 eV.", "The formation energy is relative to fcc Sr (ferromagnetic in r²SCAN, unlike the real metal; the moments lower that metal by about 8 meV per Sr atom), hcp Mg and fcc Cu.", "Our list of phases has no other structure of this formula, so none was compared."], "caution": "Some of these results are doubtful; see the notes after them.", "values": {"formation_energy_eV_per_atom": -0.021, "energy_above_hull_meV_per_atom": 69, "cohesive_energy_eV_per_atom": 2.64, "band_gap_eV": 0.0, "states_at_fermi_level_per_eV_per_atom": 0.56, "unenhanced_sommerfeld_coefficient_mJ_per_K2_per_mol_of_atoms": 1.32, "density_g_per_cm3": 4.09, "volume_Å3_per_atom": 26.52, "magnetic_order": "ferromagnetic", "kind_of_order_is_decided_in_this_method": false, "net_moment_μB_per_formula_unit": 0.3, "dimensions_of_bonding": 3, "is_polar": false, "nearest_neighbours_Å": {"Cu–Cu": 2.53, "Mg–Cu": 2.9, "Sr–Cu": 3.21}, "neighbours": {"Sr": "6 Cu (4 at 3.21 and 2 at 3.39 Å), 4 Mg (2 at 3.59 and 2 at 3.69 Å) and 5 Sr (1 at 3.88 and 4 at 3.94 Å)", "Mg": "4 Cu at 2.90 Å and 8 Sr (4 at 3.59 and 4 at 3.69 Å)", "Cu": "1 Cu at 2.53 Å, 2 Mg at 2.90 Å and 6 Sr (4 at 3.21 and 2 at 3.39 Å)"}, "lowest_mixture_of_other_formulas": [{"formula": "SrCu", "space_group": "P6_3/mmc", "share_of_atoms": 0.64, "formation_energy_eV_per_atom": -0.076, "structure_is_from": "the Materials Project"}, {"formula": "SrMg2", "space_group": "P6_3/mmc", "share_of_atoms": 0.24, "formation_energy_eV_per_atom": -0.111, "structure_is_from": "the Materials Project"}, {"formula": "MgCu2", "space_group": "Fd-3m", "share_of_atoms": 0.12, "formation_energy_eV_per_atom": -0.126, "structure_is_from": "the Materials Project"}], "energy_above_that_mixture_meV_per_atom": 69}, "structure": {"cell": {"a": 4.429, "b": 6.276, "c": 9.54}, "sites": [["Sr", "4i", 0, 0, 0.2965], ["Mg", "2b", 0, 0.5, 0.5], ["Cu", "4g", 0, 0.2981, 0]], "relaxed_in": "r²SCAN", "before_relaxation": {"source": "a calculated one from the Alexandria database", "space_group": "Immm", "cell": {"a": 4.365, "b": 6.334, "c": 9.71}, "sites": [["Sr", "4i", 0, 0, 0.2974], ["Mg", "2b", 0, 0.5, 0.5], ["Cu", "4g", 0, 0.2935, 0]]}}, "notes_on_the_results": {"notes": ["The relaxed crystal is itself among the listed phases, one from Alexandria.", "The magnetic order is undecided, since no order with opposed spins was tried. DFT often gives a metal weak moments that the real one lacks, so this one's may not be real."]}, "run_times": {"relaxation_and_ground_state": ["The learned potential PET-MAD, first guess at the structure, which DFT may not use (5 atoms): 8 s on 4 vCPUs (AMD EPYC).", "r²SCAN single point, 6 runs (5 atoms): from 8 s (256 k-points, light settings) to 37 s (768 k-points, spin-polarised) on 4 vCPUs (AMD EPYC), summing to 94 s.", "r²SCAN relaxation, 2 runs (5 atoms, 5 steps): 11 s (768 k-points) and 14 s (288 k-points, spin-polarised) on 16 vCPUs (AMD EPYC).", "r²SCAN single point with band energies (5 atoms, 768 k-points, bands at 268 k-points, spin-polarised): 22 s on 16 vCPUs (AMD EPYC).", "Together these used 19 vCPU-minutes."]}}